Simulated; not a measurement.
{"material": "amorphous Al₅₆Hf₄₄ oxide", "family": "amorphous high-κ oxides", "design": {"base": "Al", "second": "Hf", "second_percent": 44, "third": null, "third_percent": 0, "fourth": null, "fourth_percent": 0, "nitrogen": 0}, "nominal_atomic_percent": {"Al": 20.59, "Hf": 16.18, "O": 63.24}, "method": "One cell of this glass, which learned potentials quenched from the melt and DFT then relaxed. One cell's values scatter about the glass's. Springs kept the hot anions from pairing. So fast a quench leaves more disorder than a real glass has, and the composition may really crystallise or unmix. VASP then calculated the cells in r²SCAN+rVV10 at one k-point, without spin. A cell counts as relaxed if no force is over 0.15 eV/Å. A learned potential proposes how the ions follow a strain or a field, and directions in which it slides are pinned. That can leave one cell's modulus a fifth too high. The moduli are Voigt's averages, an upper bound. Neighbours are counted within 1.32 times the cation's usual distance to its three nearest anions, and their means are over the cations. The mean bond length averages each kind of bond's median. The formation energy is from the elements' crystals and molecules, whose runs had their own cutoff and k-meshes, with no correction. The electrons' responses are plain r²SCAN's. The spectrum is of independent electrons on a finer mesh, with the empty bands raised by HSE06's shift. Tauc's line is fitted where α is 30,000 to 200,000 per cm, and no gap is given where it ends well below the cells' lowest transitions. The index is at 633 nm, from ε∞ in a finite field, with that spectrum's dispersion.", "check_against_measurements": {"summary": "Against measurements on dense films and bulk glasses of oxides and oxynitrides, this method's mean error, and its root-mean-square error in a change, were: density 1% low and 5% (45 cases); Young's modulus 18% low and 21% (29 cases); index 1% high and 3% (34 cases); dielectric constant κ 3% low and 37% (76 cases); Tauc gap 13% low and 23% (31 cases, and 1 with no value). Over amorphous materials of all sorts, they were 1% high and 2% for 50 bond lengths, and 1% high and 13% for 53 coordination numbers. No formation energy or thermal conductivity was compared.", "properties": {"density": {"bar": "met", "least_change_taken_as_resolved": "12%"}, "Young's modulus": {"bar": "missed, with an error in a change of 21% (23% among films), against a bar of 11% and 64% for predicting no change", "least_change_taken_as_resolved": "26%"}, "refractive index": {"bar": "missed, with an error in a change of 4.1% among films, against a bar of 3.5% and 19% for predicting no change", "least_change_taken_as_resolved": "7%"}, "dielectric constant κ": {"bar": "missed, with an error in a change of 37% (45% among films), against a bar of 15% and 90% for predicting no change", "least_change_taken_as_resolved": "57%"}, "Tauc gap": {"bar": "missed, with an error in a change of 23%, against a bar of 9% and 39% for predicting no change", "least_change_taken_as_resolved": "26%"}, "mean bond length": {"bar": "missed, with an error in a change of 2.7% among films, against a bar of 2% and 22% for predicting no change", "least_change_taken_as_resolved": "4%"}, "mean coordination number": {"bar": "missed, with an error in a change of 13% (15% among films), against a bar of 10% and 69% for predicting no change", "least_change_taken_as_resolved": "17%"}}}, "atoms_in_the_cell": {"Al": 20, "Hf": 16, "O": 62}, "density_g_per_cm3": 6.405, "youngs_modulus_gpa": 136.59, "mean_coordination": 5.306, "mean_bond_length_angstrom": 1.959, "formation_energy_ev_per_atom": -3.479, "bulk_modulus_gpa": 112.151, "shear_modulus_gpa": 52.656, "failures": [], "structure_from_the_learned_potential": {"cubic_cell_side_angstrom": 10.462, "positions_angstrom": {"Al": [[7.649, 6.712, 4.246], [3.647, 0.909, 4.25], [9.441, 9.521, 3.42], [6.263, 9.784, 4.221], [5.412, 1.673, 6.19], [1.405, 9.192, 4.994], [4.956, 5.063, 6.903], [7.995, 8.314, 9.65], [8.796, 1.098, 5.251], [2.015, 6.379, 3.899], [3.748, 8.753, 2.847], [0.835, 1.496, 3.017], [6.252, 9.625, 1.0], [6.474, 7.722, 6.718], [2.711, 7.031, 6.814], [0.482, 4.038, 0.032], [7.27, 5.459, 8.534], [9.077, 3.102, 7.975], [9.257, 8.547, 6.371], [1.725, 3.532, 4.406]], "Hf": [[0.699, 9.702, 0.642], [4.762, 5.432, 3.878], [6.509, 6.044, 1.122], [0.252, 0.483, 7.769], [9.046, 3.885, 2.733], [3.516, 8.277, 9.938], [5.69, 2.512, 2.149], [7.248, 3.791, 5.404], [9.903, 6.999, 1.871], [7.274, 0.348, 8.064], [8.495, 1.386, 0.567], [3.282, 0.117, 7.592], [3.447, 0.808, 0.649], [1.905, 3.833, 7.867], [0.147, 6.897, 9.085], [4.165, 4.458, 10.245]], "O": [[1.91, 1.775, 7.99], [1.892, 7.484, 5.317], [8.893, 10.286, 6.763], [1.646, 6.1, 7.933], [10.186, 8.716, 4.932], [9.854, 2.049, 6.797], [5.464, 3.43, 6.473], [2.492, 10.322, 9.492], [3.656, 1.316, 6.033], [4.858, 9.845, 10.371], [5.748, 3.554, 3.898], [8.377, 5.581, 1.612], [0.229, 5.737, 0.344], [6.773, 7.934, 0.475], [9.502, 0.169, 1.8], [8.118, 2.017, 9.015], [6.208, 5.623, 5.36], [0.496, 6.0, 3.163], [7.267, 1.69, 6.31], [8.519, 7.87, 3.112], [9.899, 2.971, 0.895], [7.145, 8.737, 8.049], [3.875, 4.421, 8.229], [6.716, 0.788, 1.553], [7.964, 10.232, 4.247], [5.329, 0.648, 7.746], [1.627, 9.993, 6.572], [10.218, 8.437, 7.834], [7.616, 10.122, 10.02], [5.484, 9.194, 2.674], [8.036, 7.39, 5.895], [0.393, 3.222, 3.261], [5.742, 8.692, 5.488], [10.442, 3.938, 8.758], [10.388, 0.563, 4.219], [3.817, 5.958, 5.95], [8.47, 6.603, 9.056], [8.431, 2.587, 4.239], [0.463, 8.716, 2.43], [2.263, 1.933, 4.002], [2.212, 3.89, 10.19], [3.485, 8.377, 7.825], [8.426, 5.107, 4.255], [6.338, 4.829, 9.897], [6.246, 6.55, 3.06], [2.892, 9.725, 4.094], [1.559, 0.989, 1.453], [1.532, 8.009, 10.058], [4.243, 6.518, 0.03], [1.445, 3.977, 6.031], [5.464, 0.872, 4.539], [10.201, 0.435, 9.673], [4.602, 2.47, 0.288], [7.568, 3.021, 1.637], [5.954, 6.324, 7.729], [3.505, 7.061, 3.185], [2.94, 9.208, 1.335], [9.582, 8.257, 0.119], [8.005, 4.341, 7.349], [4.13, 1.181, 2.476], [2.798, 4.758, 3.814], [5.011, 4.625, 1.758]]}}, "structure_relaxed_by_dft": {"cubic_cell_side_angstrom": 10.439, "positions_angstrom": {"Al": [[7.602, 6.716, 4.25], [3.643, 0.905, 4.223], [9.418, 9.496, 3.43], [6.255, 9.77, 4.192], [5.394, 1.673, 6.177], [1.38, 9.192, 4.954], [4.947, 5.06, 6.884], [7.986, 8.302, 9.628], [8.798, 1.104, 5.26], [1.974, 6.349, 3.863], [3.735, 8.724, 2.827], [0.821, 1.466, 2.996], [6.244, 9.607, 0.987], [6.444, 7.704, 6.711], [2.694, 7.026, 6.769], [0.488, 4.029, 0.032], [7.261, 5.445, 8.524], [9.064, 3.087, 7.955], [9.231, 8.524, 6.382], [1.711, 3.507, 4.388]], "Hf": [[0.726, 9.67, 0.649], [4.73, 5.418, 3.886], [6.457, 6.04, 1.125], [0.255, 0.447, 7.77], [9.044, 3.906, 2.74], [3.518, 8.251, 9.904], [5.686, 2.515, 2.143], [7.236, 3.785, 5.392], [9.851, 6.99, 1.862], [7.251, 0.359, 8.052], [8.497, 1.388, 0.577], [3.271, 0.124, 7.567], [3.45, 0.815, 0.63], [1.902, 3.82, 7.845], [0.157, 6.878, 9.067], [4.165, 4.437, 10.22]], "O": [[1.916, 1.767, 7.974], [1.876, 7.474, 5.272], [8.863, 10.26, 6.756], [1.633, 6.097, 7.893], [10.143, 8.675, 4.938], [9.837, 2.023, 6.783], [5.443, 3.425, 6.461], [2.472, 10.285, 9.464], [3.642, 1.313, 6.004], [4.85, 9.818, 10.334], [5.735, 3.55, 3.895], [8.335, 5.584, 1.602], [0.226, 5.728, 0.341], [6.772, 7.923, 0.48], [9.518, 0.187, 1.833], [8.104, 2.016, 9.006], [6.182, 5.617, 5.368], [0.443, 5.937, 3.148], [7.25, 1.691, 6.302], [8.474, 7.87, 3.11], [9.883, 2.965, 0.888], [7.118, 8.724, 8.038], [3.859, 4.428, 8.206], [6.712, 0.789, 1.543], [7.951, 10.229, 4.244], [5.308, 0.644, 7.727], [1.625, 9.969, 6.544], [10.199, 8.467, 7.853], [7.621, 10.101, 10.004], [5.466, 9.18, 2.653], [8.012, 7.368, 5.906], [0.39, 3.189, 3.246], [5.739, 8.664, 5.453], [10.424, 3.93, 8.736], [10.402, 0.53, 4.241], [3.796, 5.938, 5.919], [8.466, 6.6, 9.024], [8.446, 2.59, 4.249], [0.478, 8.68, 2.45], [2.258, 1.917, 3.975], [2.215, 3.881, 10.173], [3.481, 8.351, 7.793], [8.377, 5.114, 4.246], [6.334, 4.807, 9.882], [6.208, 6.542, 3.063], [2.889, 9.701, 4.069], [1.574, 0.982, 1.446], [1.541, 7.975, 10.043], [4.276, 6.51, 0.052], [1.432, 3.964, 6.01], [5.457, 0.874, 4.523], [10.189, 0.44, 9.678], [4.62, 2.463, 0.266], [7.571, 3.017, 1.663], [5.937, 6.312, 7.731], [3.469, 7.034, 3.149], [2.934, 9.192, 1.317], [9.568, 8.243, 0.132], [7.988, 4.328, 7.338], [4.133, 1.183, 2.456], [2.775, 4.736, 3.786], [4.988, 4.602, 1.756]]}}, "run_times": ["melt and quench on the learned potential PET-MAD-S 1.6 (with VASP's single points, to correct its pressure), 6 runs (98 to 103 atoms): 5,562 to 8,067 s each on 4 vCPUs (AMD EPYC).", "r²SCAN+rVV10 relaxation in VASP, 6 runs (98 to 103 atoms): 203 to 1,130 s each on 16 vCPUs (AMD EPYC, Intel Xeon).", "r²SCAN response to a field in VASP, 4 runs (98 to 103 atoms): 561 to 1,327 s each on 16 vCPUs (AMD EPYC, Intel Xeon).", "r²SCAN+rVV10 force constants in VASP, 4 runs (98 to 103 atoms): 543 to 728 s each on 16 vCPUs (AMD EPYC, Intel Xeon).", "r²SCAN+rVV10 elastic constants in VASP, 6 runs (98 to 103 atoms): 712 to 1,428 s each on 16 vCPUs (AMD EPYC, Intel Xeon).", "HSE06 levels in VASP, 4 runs (98 to 103 atoms): 159 to 242 s each on 16 vCPUs (AMD EPYC).", "r²SCAN optical spectrum in VASP, 4 runs (98 to 103 atoms): 405 to 629 s each on 16 vCPUs (AMD EPYC, Intel Xeon)."]}